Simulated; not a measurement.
{"formula": "V2ZnAl", "space_group": "P4/mmm", "property": "optical response and colour of a metal", "method": {"name": "r²SCAN", "program": "dft", "known_error": "In our tests on 21 metals, its reflectance near 633 nm missed the measured one by 4 percentage points in the median, but by 19 to 28 in copper, TiN and AuAl₂, and in an earlier test by 38 in VN."}, "notes": ["The spectrum is that of independent particles, without local fields or spin–orbit coupling. The free electrons' damping isn't calculated, but taken as 0.1 eV. The transitions between bands are smeared by 0.1 eV, and their lifetimes, which would smooth peaks and dips, are left out.", "A reflectance is a flat surface's at normal incidence, and the colour is that of its mirror reflection in daylight. They and ε are means over polarisations. The film is free-standing and has that mean ε, and the sunlight is AM1.5G. The sphere is far smaller than the wavelength, and a value for a range is a mean over photon energy.", "These are the figures of the magnetic order that is given, and can change much with that order. The plasma energy and colour can be far off if the moments are false.", "The lowest plasmon is taken as the first energy at which ε₁ rises through zero with an ε₂ under 2, or under 5 if that zero is sharp. The strongest peak of energy loss can lie far higher. Over 8 eV ε₁ often grazes zero, so the plasmon can be many eV wide, and another zero could have counted. Its energy hasn't been tested against measurement.", "The remaining notes are on the crystal's structure and ground state.", "r²SCAN can give a metal moments that are too large, or that the real one lacks, and can choose the wrong order.", "r²SCAN's large moments on V made several metals' volumes over 5% too large in our tests."], "values": {"unscreened_plasma_energy_of_free_electrons_eV": 3.55, "least_unscreened_plasma_energy_over_polarisations_eV": 3.26, "polarisation_of_plasmon_and_onset": "across c", "lowest_plasmon_eV": 16.95, "interband_onset_eV": null, "reflectance_percent": {"450 nm": 57, "550 nm": 53, "633 nm": 53, "650 nm": 53}, "permittivity_at_633_nm": {"ε1": 13, "ε2": 26}, "interband_ε2": {"0.5 eV": 18, "0.75 eV": 12, "1 eV": 15, "1.25 eV": 17, "1.5 eV": 18, "2 eV": 26, "3 eV": 23, "5 eV": 8.3}, "colour_CIELAB": {"L*": 78, "a*": 2, "b*": -3, "C*": 3}, "sunlight_absorbed_by_an_opaque_piece_percent": 48, "daylight_through_a_10_nm_film_percent": 17, "width_of_hyperbolic_range_eV": 0.0, "absorption_of_a_small_sphere_in_water_um2_per_um3": {"400 to 700 nm": 9.2, "700 to 1350 nm": 3.3}, "mean_interband_ε2_from_800_to_2500_nm": 16}, "structure": {"cell": {"a": 3.736, "c": 4.069}, "sites": [["V", "2e", 0, 0.5, 0.5], ["Zn", "1a", 0, 0, 0], ["Al", "1c", 0.5, 0.5, 0]], "relaxed_in": "r²SCAN", "starting_structure": "a calculated one from the Alexandria database"}, "ground_state": {"method": "r²SCAN", "program": "dft", "energy_above_hull_meV_per_atom": 0, "magnetic_order": "antiferromagnetic"}, "notes_on_the_results": {"notes": ["The free electrons' plasma energy is 3.55 eV (3.7 across c and 3.3 along c). The plasmon is given for light polarised across c, where the crystal conducts best. That polarisation's ε₁ first rises through zero at 0.79 eV, but with an ε₂ of 15 that is too damped to count as a plasmon. The lowest zero that is sharp, or has little loss, is the plasmon at 16.95 eV. By axis, the lowest plasmons are: none under 8 eV (a zero at 0.79 eV is too damped) across c and 5.65 eV (a zero at 0.57 eV is too damped) along c.", "Up to 8 eV, the mean ε₂ of the transitions between bands has local peaks of 18 at 0.6 eV, 26 at 2.6 eV and 10 at 6.3 eV. For light polarised across c, the ε₂ of the transitions between bands is already over 1 at 0.3 eV, the lowest energy that is looked at, so no onset is given. A clear window, in which it stays under 1 just above the plasmon, is looked for only where the plasmon lies under 5 eV.", "At 633 nm, depending on the polarisation, it reflects 54% across c and 51% along c, a contrast of 2 points by the unrounded values.", "The absorption of a small sphere of it in water has no strong, clear peak between 0.5 and 5 eV, but rises to 59 μm² per μm³ by 5 eV. The sphere's plasmon needs ε₁ near −3.5 and a small ε₂.", "From 0.57 eV to 0.79 eV, ε₁ is negative for one polarisation and positive for another, and that is the widest of several such stretches. But to count as hyperbolic it has to be larger in size than ε₂ in both, and no such range is 0.05 eV wide. Within that stretch it comes nearest at 0.64 eV, where ε is −11 + 26i across c and 8.9 + 8.0i along c."]}, "run_times": {"this_property": ["r²SCAN single point with independent-particle optics (8 atoms, 768 k-points, 192-point k-mesh for the optics, 98 bands, k·p interpolation between the k-points, spin-polarised): 60 s on 4 vCPUs (AMD EPYC)."]}}